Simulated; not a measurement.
{"formula": "Co2Ni4Rh3", "space_group": "P-1", "property": "orbital make-up of the electronic states", "method": {"name": "r²SCAN, with Löwdin's projections of the states", "program": "our DFT code", "known_error": "In our tests on 61 crystals, our DFT code and VASP agreed within 0.05 eV on a centre and 1 point on a share nine times in ten, but another choice of orbitals often changes a share by 10 to 60% of itself, and typically moves a centre by 0.1 eV, or by 0.3 for an early metal's d and 0.7 for a metal's p."}, "notes": ["Our DFT code projects the states on free atoms' orbitals, made orthogonal by Löwdin's method, and our own script averages over energy, so counts and shares are approximate.", "A shell's centre is the mean energy of the middle 80% of its filled states, over all its element's atoms, and its marks are the means around their 10% and 90% points. Its count includes its share of the bonds, so a formally empty shell has one too.", "Energies are from the Fermi level, and states are counted down to −12 eV. A shell may have gaps between its marks, so its centre is a mean and needn't be a level. Weight in a distant band can pull a mark far out, and the centre too.", "Densities of states are of both spins, and are converged to about 5%, except beside narrow peaks and in dips. Those at the Fermi level are averaged over about 0.1 eV, so beside a steep edge they take in its tail.", "The rest of the states lies in shells that aren't named, such as most elements' outer s, or in no orbital, as between the atoms. Most metals' empty p shells aren't projected on, so their neighbours' counts and shares take in part of that weight.", "The remaining notes are on the crystal's structure and ground state.", "r²SCAN puts the magnetic metals Cr, Fe and Co too low in energy beside many of their compounds, so one that has been made can seem unstable, most of all where that element is among its competing phases.", "r²SCAN can give a metal moments that are too large, or that the real one lacks, and can choose the wrong order."], "caution": "The crystal's structure or ground state is in some doubt; see the notes after the results.", "structure": {"cell": {"a": 4.448, "b": 6.652, "c": 7.883, "alpha": 72.7, "beta": 74.69, "gamma": 89.91}, "sites": [["Co", "2i", 0.1069, 0.3588, 0.1113], ["Co", "2i", 0.3362, 0.918, 0.6641], ["Ni", "2i", 0.0031, 0.5838, 0.3346], ["Ni", "2i", 0.2307, 0.978, 0.2194], ["Ni", "2i", 0.3293, 0.7502, 0.0034], ["Ni", "2i", 0.4398, 0.6914, 0.443], ["Rh", "2i", 0.1044, 0.1972, 0.4484], ["Rh", "2i", 0.2245, 0.1368, 0.8841], ["Rh", "2i", 0.4389, 0.5322, 0.7814]], "relaxed_in": "r²SCAN", "starting_structure": "a calculated one from the Alexandria database"}, "values": {"filled_shells": {"Co 3d": {"electrons_per_atom": 7.6, "centre_eV": -2.88, "lower_mark_eV": -5.0, "upper_mark_eV": -0.8}, "Ni 3d": {"electrons_per_atom": 8.8, "centre_eV": -2.28, "lower_mark_eV": -4.4, "upper_mark_eV": -0.7}, "Rh 4d": {"electrons_per_atom": 8.3, "centre_eV": -3.21, "lower_mark_eV": -5.4, "upper_mark_eV": -0.8}}, "states_at_the_fermi_level_per_eV_per_atom": 0.9, "mean_states_per_eV_per_atom_in_ranges_from_the_fermi_level": {"−1.5 to 0 eV": 1.54, "−0.3 to 0 eV": 0.93, "0 to 0.3 eV": 0.89, "0 to 1.5 eV": 0.92}, "shares_at_the_fermi_level_percent": {"Ni 3d": 48, "Co 3d": 23, "Rh 4d": 20, "the rest": 9}, "states_at_the_fermi_level_per_eV_per_atom_of_its_element": {"Co 3d": 0.93, "Ni 3d": 0.97, "Rh 4d": 0.55}}, "ground_state": {"method": "r²SCAN", "program": "our DFT code", "energy_above_hull_meV_per_atom": 21, "magnetic_order": "ferromagnetic"}, "notes_on_the_results": {"notes": ["Within 1.5 eV of the Fermi level the density of states, per eV and atom and averaged over about 0.1 eV, is highest (2.10) at −1.35 eV. Within 1.5 eV of the Fermi level it is lowest (0.35) at the upper end of that range.", "The remaining notes are on the crystal's structure and ground state.", "The ground state leaves out spin–orbit coupling, which is strong on Rh, and can change or remove the moments, and with them the order and any gap."]}, "run_times": {"this_property": ["Our DFT code, r²SCAN single point with density of states (18 atoms, 240 k-points, 1,485-point k-mesh for the density of states, spin-polarised): 8.3 min on 16 vCPUs (Intel Xeon)."]}}